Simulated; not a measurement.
{"formula": "ZnSe", "space_group": "P4_2/mnm", "property": "relaxed structure and formation energy", "method": {"name": "r²SCAN", "program": "dft", "known_error": "On compounds other than oxides and halides in our tests, it missed measured formation enthalpies by 0.06 eV per atom and volumes by 1.6% on average. Its competing phases and elements may have used any of our builds. Put on one zero, their energies agreed within 0.13 meV per atom in nine of ten, but about one magnetic run in fifty ended in another state."}, "notes": ["A learned potential took the relaxation's first steps, and DFT finished it. No distortion of lower symmetry was looked for, except any that an order of spins or orbitals brings, so the crystal may be unstable against one.", "The hull is built from a list of measured and predicted phases of these elements, in the same method. Most of those were relaxed by a learned potential and then loosely by DFT, which in a few left the potential's cell as it was.", "The formation energy is relative to hcp Zn and trigonal Se.", "The gap in r²SCAN is typically 20 to 30% too narrow, by our tests."], "values": {"formation_energy_eV_per_atom": -0.798, "energy_above_hull_meV_per_atom": 53, "cohesive_energy_eV_per_atom": 2.8, "band_gap_eV": 2.01, "gap_is_direct": true, "least_direct_gap_eV": 2.01, "density_g_per_cm3": 5.01, "volume_Å3_per_atom": 23.9, "magnetic_order": "none", "dimensions_of_bonding": 3, "is_polar": false, "nearest_neighbours_Å": {"Zn–Se": 2.43}, "neighbours": {"Zn": "4 Se (2 at 2.43 and 2 at 2.49 Å) [ZnSe₄ tetrahedron, angles 94 to 112°]", "Se": "4 Zn (2 at 2.43 and 2 at 2.49 Å)"}, "shortest_distances_of_other_pairs_Å": {"Zn–Zn": 3.38}, "lowest_mixture_of_other_formulas": [{"formula": "ZnSe2", "space_group": "Pa-3", "share_of_atoms": 0.75, "formation_energy_eV_per_atom": -0.432, "structure_is_from": "the Materials Project"}, {"formula": "Zn", "share_of_atoms": 0.25}], "energy_above_that_mixture_meV_per_atom": -474}, "measured": ["Measured on ZnSe (zincblende, F-43m): band gap 2.7 eV (298 K).", "Measured on ZnSe (F-43m): band gap 2.71 eV (direct).", "Measured on ZnSe (phase not stated): band gap 2.7 eV (300 K, direct; zincblende and wurtzite not distinguished).", "Measured on ZnSe (F-43m): band gap 2.82 eV.", "Measured on ZnSe (F-43m): band gap 2.7 eV (bulk).", "Measured on ZnSe (F-43m): cohesive energy 125 kcal/mol.", "Measured on ZnSe (F-43m): cohesive energy 2.58 eV per atom (heats of formation).", "Measured on ZnSe (F-43m): density 5.27 g/cm³ (Irtran 4).", "Measured on ZnSe (F-43m): density 5.265 g/cm³ (CVD).", "Measured on ZnSe (F-43m): density 5.27 g/cm³ (300 K).", "Measured on ZnSe (stilleite, F-43m): formation enthalpy -39.1 kcal/mol (298 K).", "Measured on ZnSe (F-43m): formation enthalpy -163.2 kJ/mol, or -0.8457 eV/atom (298 K).", "Measured on ZnSe (F-43m): formation enthalpy -163 kJ/mol (298 K).", "Measured on ZnSe (F-43m): volume 22.55 Å³/atom (diffraction)."], "structure": {"cell": {"a": 6.889, "c": 4.029}, "sites": [["Zn", "4f", 0.1737, 0.1737, 0], ["Se", "4g", 0.1872, 0.8128, 0]], "relaxed_in": "r²SCAN", "before_relaxation": {"source": "a calculated one from the Alexandria database", "space_group": "P4_2/mnm", "cell": {"a": 6.99, "c": 4.069}, "sites": [["Zn", "4f", 0.1742, 0.1742, 0], ["Se", "4g", 0.1857, 0.8143, 0]]}}, "notes_on_the_results": {"notes": ["Through its 4 Se, Zn shares an edge with 1 Zn, and corners with 10 Zn (Zn–Se–Zn 112 to 114°).", "The crystal lies 53 meV per atom above another structure of this formula, a measured one (COD 9008857) in space group F-43m. That structure has a formation energy of −0.851 eV per atom and 22.7 Å³ per atom, and is listed with 2 atoms in its primitive cell. On its own mesh of k-points, that structure's gap is 1.9 eV in r²SCAN.", "No moments survive from a start with parallel spins.", "The band gap is direct, at Γ."]}, "run_times": {"relaxation_and_ground_state": ["The learned potential PET-MAD, first guess at the structure, which DFT may not use (8 atoms): 9 s on 4 vCPUs (Intel Xeon).", "r²SCAN single point, 2 runs (8 atoms): 11 s (48 k-points, spin-polarised) and 19 s (192 k-points) on 4 vCPUs (Intel Xeon).", "r²SCAN relaxation (8 atoms, 48 k-points, 4 steps): 19 s on 4 vCPUs (Intel Xeon).", "r²SCAN single point with band energies, 2 runs (8 atoms, 48 k-points): 11 s (bands at 3 k-points) and 16 s (bands at 53 k-points) on 4 vCPUs (Intel Xeon).", "Together these used 5.7 vCPU-minutes."]}}